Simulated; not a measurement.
{"formula": "BaAl2", "space_group": "P6/mmm", "property": "Bader charges", "method": {"name": "r²SCAN, with Bader's analysis of the density", "program": "our DFT code", "known_error": "In our tests on over 100 crystals, our DFT code's and VASP's mean charges of an element differed by 0.01 e in the median, and by about 0.3 e at most, in perchlorates, where our DFT code's match a calculation with all the electrons."}, "notes": ["A Bader charge is not an oxidation state: in a salt it's usually smaller, and in an alloy it also counts how the atoms share the space.", "Our own script averages the atoms' charges, and gives any maximum of the density on a bond between two like atoms of a non-metal or metalloid to those atoms.", "Electrons between the atoms, as in an electride, count as an atom's unless the density has a maximum there."], "caution": "The crystal's structure or ground state is in some doubt; see the notes after the results.", "values": {"mean_charges_e": {"Ba": 1.23, "Al": -0.61}, "mean_basin_volumes_Å3": {"Ba": 31.0, "Al": 32.0}}, "structure": {"cell": {"a": 4.576, "c": 5.242}, "sites": [["Ba", "1a", 0, 0, 0], ["Al", "2d", "1/3", "2/3", 0.5]], "relaxed_in": "r²SCAN", "starting_structure": "a calculated one from the Alexandria database"}, "ground_state": {"method": "r²SCAN", "program": "our DFT code", "energy_above_hull_meV_per_atom": 33, "magnetic_order": "none"}, "notes_on_the_results": {"notes": ["The remaining notes are on the crystal's structure and ground state.", "Another structure of this formula, one built by analogy with a form of SrAl₂, in space group P4/nmm, lies 27 meV per atom below the crystal."]}, "run_times": {"this_property": ["Our DFT code, r²SCAN single point with Bader charges (3 atoms, 2,925 k-points): 15 s on 4 vCPUs (Intel Xeon)."]}}